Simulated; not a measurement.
{"formula": "Cs3Ho2TmTe6", "space_group": "C2/m", "property": "refractive index and optical absorption", "method": {"name": "r²SCAN+rVV10 by independent particles, moved to HSE06's gap, without excitons, local fields, phonons or spin–orbit coupling", "program": "our DFT code", "known_error": "We have no test with 4f electrons held in the core, and in our tests on 54 other crystals with direct gaps over 1.2 eV, it missed the refractive index measured below the gap by 3% on average."}, "notes": ["If p, d or f levels of Te form a band edge, spin–orbit coupling mixes them, which can brighten a weak or forbidden transition, though not one that parity forbids. The 4f electrons of Ho and Tm are held in the core, so every transition from or to them is missing, and the real crystal can absorb light below these onsets.", "The onsets share the error of HSE06's gap. In our tests on six semiconductors with 4f electrons in the core, HSE06's gap was narrower than the measured one, mostly an edge of absorption, by 0.35 eV on average and by up to 0.6.", "Coordinates of k are in the reciprocal axes of the conventional cell.", "The remaining notes are on the crystal's structure and ground state.", "Ho and Tm are calculated as trivalent, with their 4f electrons held in the core, so those moments and levels are left out. Their PAW files are pslibrary's, regenerated with an added f projector that was set by agreement with VASP.", "Tm's empty 4f level may really lie below the conduction band, and narrow the gap.", "The gap in r²SCAN+rVV10 is typically 20 to 30% too narrow, by our tests.", "With spin–orbit coupling a gap in r²SCAN+rVV10 is usually too narrow, so it needn't be nearer the real one than the gap without.", "The ground state's values with spin–orbit coupling are our DFT code's without it, plus the changes that VASP finds in r²SCAN, since our DFT code can't add it with our PAW files that hold 4f electrons in the core."], "caution": "Some of these results are doubtful; see the notes after them.", "structure": {"cell": {"a": 7.73, "b": 13.389, "c": 9.215, "beta": 106.24}, "sites": [["Cs", "2a", 0, 0, 0], ["Cs", "4g", 0, 0.3325, 0], ["Ho", "4h", 0, 0.1666, 0.5], ["Tm", "2d", 0, 0.5, 0.5], ["Te", "4i", 0.232, 0, 0.6901], ["Te", "8j", 0.2289, 0.3343, 0.6897]], "relaxed_in": "r²SCAN+rVV10", "starting_structure": "a calculated one from the Alexandria database"}, "values": {"refractive_index_at_long_wavelengths": 2.47, "electronic_permittivity": 6.1, "refractive_index_at_589_nm": 2.74, "refractive_index_at_589_nm_by_polarisation": {"perpendicular to the ab plane": 2.61, "along b": 2.8, "along a": 2.8}, "birefringence_at_long_wavelengths": 0.102, "birefringence_at_589_nm": 0.187, "abbe_number": null, "onset_of_direct_absorption_at_1_per_μm_eV": 2.86, "onset_above_band_gap_eV": 0.96, "onset_of_direct_absorption_at_10_per_μm_eV": 2.95, "direct_absorption_at_589_nm_per_μm": 0, "efficiency_of_an_ideal_solar_cell_0.5_μm_thick_by_direct_absorption_percent": 4.0}, "ground_state": {"method": "r²SCAN+rVV10", "program": "our DFT code", "energy_above_hull_meV_per_atom": 1, "magnetic_order_without_4f_moments": "none"}, "notes_on_the_results": {"notes": ["Every transition is moved up by 0.43 eV, which makes the least direct gap 2.57 eV, as in HSE06. The band gap in HSE06 is 1.90 eV, and without phonons nothing is absorbed between the two.", "The transition across r²SCAN+rVV10's least direct gap, at a point near k = (0.51, 0.29, −0.45), is forbidden or nearly so: its Kane energy 2|p|²/m is under 0.01 eV. The first transition at that point whose mean Kane energy is 1 eV or more lies 0.41 eV higher.", "The polarisations' onsets lie close together: their spread, from where one reaches 1 per μm to where all do, is 0.01 eV.", "Up to 10 eV, the mean ε₂, smoothed by 0.1 eV, has peaks of 9.9 at 3.3 eV, 8.5 at 5.4 eV and 8.7 at 6.4 eV.", "The mean index rises by 0.3176 from 656 to 486 nm, for an Abbe number of 5.5, which doesn't count, since the crystal absorbs at or near those wavelengths.", "Sunlight (AM1.5G) offers 17.1 mA/cm² above the band gap of 1.90 eV, of which a film 500 nm thick on a mirror, with no reflection at its front, absorbs 2.8 by direct transitions. With only the radiative loss of a perfect absorber with that gap, a film's efficiency would be 4.0%. With so indirect a gap a real film also absorbs with a phonon's help, as silicon does, and could be far more efficient.", "Spin–orbit coupling, which is left out, narrows the least direct gap by an estimated 0.19 eV, and may move the onsets by as much. A solar cell's efficiency could be far from this one.", "The remaining notes are on the crystal's structure and ground state.", "The ground state's band edges weren't searched for again with spin–orbit coupling, so its gap with that may be too wide."]}, "run_times": {"this_property": ["Our DFT code, HSE06 single point with band energies (12 atoms, 3×3×3 k-mesh, bands at 6 k-points): 7.0 min on 16 vCPUs (Intel Xeon).", "Our DFT code, r²SCAN+rVV10 single point with independent-particle optics (12 atoms, 45 k-points, 170 bands, k·p interpolation between the k-points): 4.4 min on 4 vCPUs (Intel Xeon).", "Our DFT code, r²SCAN+rVV10 single point with independent-particle optics (12 atoms, 45 k-points, 1 k-point for the optics, 41 empty bands): 84 s on 4 vCPUs (Intel Xeon).", "Together these used 2.2 vCPU-hours."]}}